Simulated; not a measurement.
{"formula": "CrO(PO4)", "space_group": "P-1", "property": "electric field gradients and quadrupole couplings", "method": {"name": "r²SCAN+U (U = 1 eV on Cr)", "program": "dft", "known_error": "In our tests on 74 crystals, none a known magnet or with a U, 83 quadrupole couplings lay typically 10% from the measured ones, but small ones can be far off, and in four salts with nearly degenerate d orbitals Fe's Mössbauer splittings were mostly 1.6 to 3 times too large."}, "notes": ["The gradients are for atoms at rest. Vzz is the tensor's principal value of largest size. A coupling is the size of eQVzz/h, for the isotope's tabulated quadrupole moment Q (Stone, IAEA, INDC(NDS)-0833, 2021). A site's number counts its element's sites in the structure's order.", "The gradients are those of the magnetic state, whose order, uneven filling of the orbitals or slight distortion can give a site a gradient or an asymmetry that the structure's symmetry forbids. Where it makes a site's atoms differ, the largest is given. An NQR line leaves out the hyperfine field of that order, which would split it.", "The remaining notes are on the crystal's structure and ground state.", "In our tests on oxides, the gap in r²SCAN with a U missed measured ones by 0.5 eV on average, and was about as often too wide as too narrow.", "r²SCAN+U can choose the wrong magnetic order, or give one to a crystal that really has none."], "caution": "Some of these results are doubtful; see the notes after them.", "values": {"sites": {"Cr1": {"Vzz_1e21_V_per_m2": 11.9, "asymmetry": 0.18, "isotope": "53Cr", "quadrupole_coupling_size_MHz": 43.1, "highest_NQR_line_MHz": 21.7}, "Cr2": {"Vzz_1e21_V_per_m2": 11.6, "asymmetry": 0.13, "isotope": "53Cr", "quadrupole_coupling_size_MHz": 42.2, "highest_NQR_line_MHz": 21.2}, "P1": {"Vzz_1e21_V_per_m2": 0.74, "asymmetry": 0.8}, "P2": {"Vzz_1e21_V_per_m2": 0.55, "asymmetry": 0.74}, "O1": {"Vzz_1e21_V_per_m2": 1.25, "asymmetry": 0.34, "Vzz_axis": "at 88° to its shortest bond (to Cr)", "isotope": "17O", "quadrupole_coupling_size_MHz": 0.774, "highest_NQR_line_MHz": 0.227}, "O2": {"Vzz_1e21_V_per_m2": 11.2, "asymmetry": 0.51, "Vzz_axis": "at 16° to its shortest bond (to P)", "isotope": "17O", "quadrupole_coupling_size_MHz": 6.94, "highest_NQR_line_MHz": 1.99}, "O3": {"Vzz_1e21_V_per_m2": 10.6, "asymmetry": 0.13, "Vzz_axis": "at 17° to its shortest bond (to P)", "isotope": "17O", "quadrupole_coupling_size_MHz": 6.54, "highest_NQR_line_MHz": 1.95}, "O4": {"Vzz_1e21_V_per_m2": 11.0, "asymmetry": 0.56, "Vzz_axis": "at 17° to its shortest bond (to P)", "isotope": "17O", "quadrupole_coupling_size_MHz": 6.81, "highest_NQR_line_MHz": 1.94}, "O5": {"Vzz_1e21_V_per_m2": 10.4, "asymmetry": 0.22, "Vzz_axis": "at 16° to its shortest bond (to P)", "isotope": "17O", "quadrupole_coupling_size_MHz": 6.41, "highest_NQR_line_MHz": 1.91}, "O6": {"Vzz_1e21_V_per_m2": 10.3, "asymmetry": 0.4, "Vzz_axis": "at 19° to its shortest bond (to P)", "isotope": "17O", "quadrupole_coupling_size_MHz": 6.37, "highest_NQR_line_MHz": 1.85}, "O7": {"Vzz_1e21_V_per_m2": 11.4, "asymmetry": 0.42, "Vzz_axis": "towards a neighbouring P", "isotope": "17O", "quadrupole_coupling_size_MHz": 7.08, "highest_NQR_line_MHz": 2.06}, "O8": {"Vzz_1e21_V_per_m2": 10.3, "asymmetry": 0.37, "Vzz_axis": "at 20° to its shortest bond (to P)", "isotope": "17O", "quadrupole_coupling_size_MHz": 6.39, "highest_NQR_line_MHz": 1.87}, "O9": {"Vzz_1e21_V_per_m2": 0.99, "asymmetry": 0.42, "Vzz_axis": "at 88° to its shortest bond (to Cr)", "isotope": "17O", "quadrupole_coupling_size_MHz": 0.612, "highest_NQR_line_MHz": 0.178}, "O10": {"Vzz_1e21_V_per_m2": 11.8, "asymmetry": 0.32, "Vzz_axis": "towards a neighbouring P", "isotope": "17O", "quadrupole_coupling_size_MHz": 7.31, "highest_NQR_line_MHz": 2.15}}}, "structure": {"cell": {"a": 6.898, "b": 7.202, "c": 7.195, "alpha": 86.93, "beta": 67.88, "gamma": 90.01}, "sites": [["Cr", "2i", 0.1893, 0.2799, 0.0438], ["Cr", "2i", 0.3021, 0.7838, 0.4415], ["P", "2i", 0.0394, 0.0901, 0.732], ["P", "2i", 0.4682, 0.4089, 0.264], ["O", "2i", -0.0054, 0.3621, 0.2009], ["O", "2i", 0.0428, 0.8196, 0.4213], ["O", "2i", 0.1169, 0.2502, 0.8213], ["O", "2i", 0.1371, 0.0248, 0.1043], ["O", "2i", 0.2276, 0.9674, 0.6299], ["O", "2i", 0.2896, 0.545, 0.3593], ["O", "2i", 0.3441, 0.4913, 0.8987], ["O", "2i", 0.3785, 0.2577, 0.172], ["O", "2i", 0.4596, 0.8806, 0.2482], ["O", "2i", 0.4692, 0.6897, 0.5755]], "relaxed_in": "r²SCAN+U (U = 1 eV on Cr)", "starting_structure": "a calculated one from the Alexandria database"}, "ground_state": {"method": "r²SCAN+U", "program": "dft", "energy_above_hull_meV_per_atom": 35, "magnetic_order": "antiferromagnetic"}, "notes_on_the_results": {"notes": ["By Löwdin's projections, O10's p orbital along the axis of Vzz holds 1.52 electrons, and the two across it 1.77 each on average; O2's p orbital along the axis of Vzz holds 1.51 electrons, and the two across it 1.77 each on average; O7's p orbital along the axis of Vzz holds 1.52 electrons, and the two across it 1.77 each on average. These counts move charge from anions to cations, so they compare only between sites with like neighbours, and to about 0.03 electron. In our tests such counts followed large changes of a gradient, but not always those of about 10%.", "Where the asymmetry is near 1, Vzz's sign and axis say little.", "The remaining notes are on the crystal's structure and ground state.", "Another structure of this formula, one from the Materials Project in space group P4/n, lies 8 meV per atom below the crystal.", "The electrons with a U may settle in several states, and this is the lowest that a search found in this cell."]}, "run_times": {"this_property": ["r²SCAN+U single point with electric field gradients (56 atoms, 72 k-points, spin-polarised): 3.8 min on 16 vCPUs (AMD EPYC).", "r²SCAN+U single point (56 atoms, 72 k-points, spin-polarised): 4.2 min on 16 vCPUs (AMD EPYC).", "Together these used 2.1 vCPU-hours."]}}